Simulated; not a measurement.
{"formula": "Ti5AlSb2", "space_group": "I4/mcm", "property": "plasma frequency and Fermi velocity", "method": {"name": "r²SCAN", "program": "The DFT code and BoltzTraP2 26.3.1", "known_error": "In our tests on 28 metals, its plasma frequencies missed the measured ones by 13% in the median and were mostly too high, most of all in the magnets Fe and FeSn, at 1.7 and 2.6 times the measured."}, "notes": ["BoltzTraP2 interpolated the bands from 9063 irreducible k-points. The sums over the Fermi surface are at 300 K, without spin–orbit coupling. The plasma frequency is Drude's, unscreened. All electrons are taken to have one mean free path λ, which isn't calculated. Correlations that make electrons heavier are left out."], "values": {"plasma_frequency_eV": 2.42, "rms_fermi_velocity_1e5_m_per_s": 2.47, "resistivity_times_mean_free_path_1e-16_ohm_m2": 22.4, "lowest_plasma_frequency_eV": 1.75, "highest_plasma_frequency_eV": 3.38, "resistivity_times_mean_free_path_along_best_axis_1e-16_ohm_m2": 12.6, "resistivity_times_mean_free_path_along_worst_axis_1e-16_ohm_m2": 37.0}, "structure": {"cell": {"a": 10.457, "c": 5.208}, "sites": [["Ti", "4b", 0, 0.5, 0.25], ["Ti", "16k", 0.0758, 0.2182, 0], ["Al", "4a", 0, 0, 0.25], ["Sb", "8h", 0.1633, 0.6633, 0]], "relaxed_in": "r²SCAN", "starting_structure": "a calculated one from the Materials Cloud three-dimensional crystals database, as copied in the data set Massive Atomic Diversity"}, "ground_state": {"method": "r²SCAN", "program": "dft", "energy_above_hull_meV_per_atom": 0, "magnetic_order": "none"}, "notes_on_the_results": {"notes": ["The plasma frequency is 1.75 eV in the ab plane and 3.38 along c, with a root mean square of 2.42.", "The resistivity times λ is 37.0 × 10⁻¹⁶ Ω m² in the ab plane and 12.6 along c, with a harmonic mean of 22.4."]}, "run_times": {"this_property": ["r²SCAN single point with band energies, 21 runs (16 atoms, 160 k-points): from 10 s (bands at 42 k-points) to 78 s (bands at 1,294 k-points) on 16 vCPUs (AMD EPYC), summing to 16 min.", "BoltzTraP2, band interpolation and Boltzmann transport, 5 runs (16 atoms, 10 bands): from 3 s (42 irreducible k-points) to 13 s (1,188 irreducible k-points) on 4 vCPUs (AMD EPYC), summing to 26 s.", "BoltzTraP2, band interpolation and Boltzmann transport, 2 runs (16 atoms, 10 bands): 55 s (3,272 irreducible k-points) and 6.7 min (9,063 irreducible k-points) on 32 vCPUs (AMD EPYC).", "Together these used 8.2 vCPU-hours."]}}